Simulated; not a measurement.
{"formula": "HPO3", "space_group": "P2_1/c", "property": "relaxed structure and formation energy", "method": {"name": "r²SCAN+rVV10", "program": "dft", "known_error": "On molecular and organic crystals with hydrogen in our tests, none with a Hubbard U, it put 14 formation energies 0.1 eV per atom below their measured enthalpies, and made volumes 5% too small, on average. Its competing phases and elements may have used any of our builds. Put on one zero, their energies agreed within 0.13 meV per atom in nine of ten, but about one magnetic run in fifty ended in another state."}, "notes": ["A learned potential took the relaxation's first steps, and DFT finished it. No distortion of lower symmetry was looked for, except any that an order of spins or orbitals brings, so the crystal may be unstable against one.", "The hull is built from a list of measured and predicted phases of these elements, in the same method. Most of those were relaxed by a learned potential and then loosely by DFT, which in a few left the potential's cell as it was.", "The formation energy leaves out zero-point energy, which matters with so much hydrogen.", "A label such as O1 counts that element's sites, in the structure's order.", "The gap in r²SCAN+rVV10 is typically 20 to 30% too narrow, by our tests."], "structure": {"cell": {"a": 6.178, "b": 7.126, "c": 5.143, "beta": 103.78}, "sites": [["H", "4e", 0.1141, 0.0792, 0.2937], ["P", "4e", 0.2605, 0.7001, 0.9335], ["O", "4e", 0.0621, 0.6783, 0.3934], ["O", "4e", 0.2394, 0.0128, 0.4315], ["O", "4e", 0.4121, 0.7434, 0.2284]], "relaxed_in": "r²SCAN+rVV10", "before_relaxation": {"source": "a calculated one from the Alexandria database", "space_group": "P2_1/c", "cell": {"a": 6.919, "b": 7.186, "c": 5.185, "beta": 105.04}, "sites": [["H", "4e", 0.1067, 0.0831, 0.2939], ["P", "4e", 0.2424, 0.6987, 0.9212], ["O", "4e", 0.0614, 0.6819, 0.3748], ["O", "4e", 0.2285, 0.0145, 0.4196], ["O", "4e", 0.3808, 0.7439, 0.2204]]}}, "values": {"formation_energy_eV_per_atom": -1.847, "energy_above_hull_meV_per_atom": 71, "cohesive_energy_eV_per_atom": 4.73, "band_gap_eV": 6.22, "gap_is_direct": false, "least_direct_gap_eV": 6.27, "density_g_per_cm3": 2.42, "volume_Å3_per_atom": 11.0, "magnetic_order": "none", "dimensions_of_bonding": 1, "is_polar": false, "nearest_neighbours_Å": {"H–O": 1.03, "P–O": 1.47}, "neighbours": {"H": "1 O at 1.03 Å, facing 1 O at 1.45 Å (O–H···O 178°)", "P": "4 O at 1.47 to 1.62 Å", "O1": "1 H at 1.45 Å (bonded to another atom) and 1 P at 1.47 Å", "O2": "1 H at 1.03 Å and 1 P at 1.52 Å", "O3": "2 P at 1.61 and 1.62 Å (111° apart)"}, "lowest_mixture_of_other_formulas": [{"formula": "H3PO4", "space_group": "P2_1/c", "share_of_atoms": 0.533, "formation_energy_eV_per_atom": -1.641, "structure_is_from": "the Materials Project"}, {"formula": "P2O5", "space_group": "Pnma", "share_of_atoms": 0.467, "formation_energy_eV_per_atom": -2.163, "structure_is_from": "the Materials Project"}], "energy_above_that_mixture_meV_per_atom": 37}, "measured": ["Measured on HPO3 (amorphous): density 2.18 g/cm³ (83 K, gas volumetry).", "Measured on HPO3 (phase not stated): density 2.17 g/cm³.", "Measured on HPO3 (amorphous): density 2.176 g/cm³ (195 K, gas volumetry).", "Measured on HPO3 (phase not stated): formation enthalpy -227 kcal/mol, or -1.97 eV/atom.", "Measured on HPO3 (phase not stated): formation enthalpy -948.5 kJ/mol (single crystal, 298 K).", "Measured on HPO3 (phase not stated): formation enthalpy -955 kJ/mol (298 K)."], "notes_on_the_results": {"notes": ["Through its 4 O, P shares corners with 2 P (P–O–P 111°).", "The strongest bonds, judged by their lengths, form chains, and the shortest contact between those is H–O at 1.45 Å. Between atoms other than H it is O–O at 2.48 Å.", "The formation energy is relative to H₂ molecules, black P (measured enthalpies usually start from red P or else from white P, which lies higher) and O₂ molecules.", "The crystal lies 71 meV per atom above another structure of this formula, one from our own calculations in space group Pbcm. That structure has a formation energy of −1.918 eV per atom and 10.1 Å³ per atom, and is listed with 20 atoms in its primitive cell. On its own mesh of k-points, that structure's gap is 6.9 eV in r²SCAN+rVV10.", "No moments survive from a start with parallel spins.", "The band gap is indirect, from a point near k = (0.14, 0.38, −0.02) to Γ. The least direct gap lies at Γ. Here k is in the reciprocal axes of the conventional cell."]}, "run_times": {"relaxation_and_ground_state": ["The learned potential PET-MAD, first guess at the structure, which DFT may not use (20 atoms): 19 s on 4 vCPUs (AMD EPYC).", "r²SCAN+rVV10 single point (20 atoms, 40 k-points, spin-polarised): 10 s on 16 vCPUs (Intel Xeon).", "r²SCAN+rVV10 relaxation, 3 runs (20 atoms): from 5 s (40 k-points, 2 steps) to 20 s (40 k-points, 15 steps) on 16 vCPUs (Intel Xeon), summing to 38 s.", "r²SCAN+rVV10 single point with band energies, 2 runs (20 atoms, 40 k-points): 6 s (bands at 20 k-points) and 10 s (bands at 96 k-points) on 16 vCPUs (Intel Xeon).", "Together these used 18 vCPU-minutes."]}}